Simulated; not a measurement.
{"formula": "MgAu3", "space_group": "Cmcm", "property": "optical response and colour of a metal", "method": {"name": "r²SCAN", "program": "dft", "known_error": "In our tests on 21 metals, its reflectance near 633 nm missed the measured one by 4 percentage points in the median, but by 19 to 28 in copper, TiN and AuAl₂, and in an earlier test by 38 in VN."}, "notes": ["The spectrum is that of independent particles, without local fields or spin–orbit coupling. The free electrons' damping isn't calculated, but taken as 0.1 eV. The transitions between bands are smeared by 0.1 eV, and their lifetimes, which would smooth peaks and dips, are left out.", "A reflectance is a flat surface's at normal incidence, and the colour is that of its mirror reflection in daylight. They and ε are means over polarisations. The film is free-standing and has that mean ε, and the sunlight is AM1.5G. The sphere is far smaller than the wavelength, and a value for a range is a mean over photon energy.", "r²SCAN puts the filled d bands of Au too high, so any transitions from them begin too low, in a true metal by some tenths of an eV.", "The lowest plasmon is taken as the first energy at which ε₁ rises through zero with an ε₂ under 2, or under 5 if that zero is sharp."], "values": {"unscreened_plasma_energy_of_free_electrons_eV": 5.39, "least_unscreened_plasma_energy_over_polarisations_eV": 4.83, "polarisation_of_plasmon_and_onset": "along c", "lowest_plasmon_eV": null, "interband_onset_eV": null, "reflectance_percent": {"450 nm": 59, "550 nm": 79, "633 nm": 85, "650 nm": 85}, "permittivity_at_633_nm": {"ε1": -20, "ε2": 8.5}, "interband_ε2": {"0.5 eV": 124, "0.75 eV": 71, "1 eV": 54, "1.25 eV": 36, "1.5 eV": 19, "2 eV": 7.6, "3 eV": 6.5, "5 eV": 4.4}, "plasmonic_quality_−ε1/ε2_at_633_nm": 2.3, "colour_CIELAB": {"L*": 91, "a*": -1, "b*": 15, "C*": 15}, "sunlight_absorbed_by_an_opaque_piece_percent": 21, "daylight_through_a_10_nm_film_percent": 39, "width_of_hyperbolic_range_eV": 0.0, "absorption_of_a_small_sphere_in_water_um2_per_um3": {"400 to 700 nm": 25, "700 to 1350 nm": 1.8}, "mean_interband_ε2_from_800_to_2500_nm": 55}, "structure": {"cell": {"a": 5.793, "b": 20.076, "c": 9.493}, "sites": [["Mg", "4c", 0, 0.0404, 0.25], ["Mg", "4c", 0, 0.7934, 0.25], ["Mg", "8f", 0, 0.3762, 0.0011], ["Au", "4c", 0, 0.2917, 0.25], ["Au", "4c", 0, 0.5442, 0.25], ["Au", "8d", 0.25, 0.25, 0], ["Au", "8e", 0.2482, 0, 0], ["Au", "8f", 0, 0.1259, 0.0016], ["Au", "8g", 0.2524, 0.1667, 0.25], ["Au", "8g", 0.25, 0.4163, 0.25]], "relaxed_in": "r²SCAN", "starting_structure": "a measured one from the Crystallography Open Database"}, "ground_state": {"method": "r²SCAN", "program": "dft", "energy_above_hull_meV_per_atom": 0, "magnetic_order": "none"}, "notes_on_the_results": {"notes": ["The free electrons' plasma energy is 5.39 eV (5.2 along a, 4.8 along b and 6.1 along c). The plasmon is given for light polarised along c, where the crystal conducts best. That polarisation's ε₁ first rises through zero at 6.76 eV, but with an ε₂ of 3.3 that is too damped to count as a plasmon. With such a loss a zero counts only if its width is under a fifth of its energy, and this one's width is more than that energy. That polarisation has no plasmon up to 21 eV.", "For light polarised along c, the ε₂ of the transitions between bands is already over 1 at 0.3 eV, the lowest energy that is looked at, so no onset is given.", "The absorption of a small sphere of it in water has no strong, clear peak between 0.5 and 5 eV, but rises to 94 μm² per μm³ by 5 eV. The sphere's plasmon needs ε₁ near −3.5 and a small ε₂.", "From 6.41 eV to 7.01 eV, ε₁ is negative for one polarisation and positive for another, and that is the widest of several such stretches. But to count as hyperbolic it has to be larger in size than ε₂ in both, and no such range is 0.05 eV wide. Within that stretch it comes nearest at 6.56 eV, where ε is 0.06 + 3.7i along a, −0.01 + 3.5i along b and −0.08 + 3.4i along c."]}, "run_times": {"this_property": ["r²SCAN single point with independent-particle optics (32 atoms, 144 k-points, 432 bands, k·p interpolation between the k-points): 3.5 min on 16 vCPUs (AMD EPYC)."]}}